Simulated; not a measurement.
{"material": "Hf0.5Zr0.5O2 with La on 6.25% of the cation sites, Si on 3.12% of the cation sites and compensating vacancies on 1.56% of the O sites, stress-free", "series": ["Hf0.5Zr0.5O2 with 2 X on cation sites, 1 Si on cation sites and 1 anion vacancy, in a cell of 32 formula units, stress-free: the element X changes", "Fluorite oxides with 2 La on cation sites, 1 Si on cation sites and 1 anion vacancy, in a cell of 32 formula units, stress-free: the host changes", "Hf0.5Zr0.5O2 with 2 La on cation sites, 1 X on cation sites and 1 anion vacancy, in a cell of 32 formula units, stress-free: the element X changes", "Hf0.5Zr0.5O2 with 2n La on cation sites, n Si on cation sites and n anion vacancies, in a cell of 32 formula units, stress-free: the number n changes"], "method": "Plane-wave PAW DFT in our DFT code, with static nuclei, in a neutral periodic cell of 32 formula units, Zr15Hf14La2SiO63. Structures were searched with the learned potential PET-MAD, which also proposed the steps, and relaxed on r²SCAN+rVV10's forces at the k-point (¼, ¼, ¼). Values in r²SCAN, PBEsol and LDA are each relaxed again in that functional, on its own lattice, and HSE06's are single points on the r²SCAN+rVV10 structures. Energies, gaps and charges are taken on four k-points that include Γ, after a search for lower electronic states, which also tries spin in the main method, and in the others if the gap is narrow. A gap is between the last filled and the first empty level there, a defect's included. The smooth cutoff is centred at 570 eV, or 510 eV in HSE06. The cell's edges are free and its angles held, but for the monoclinic phase's own. The polar phase's long axis is a, its polar and spacer layers alternate along b, and its polar axis is c. Space groups are those of the pure oxides. Each phase was tested for a plateau by relaxing its atoms further, towards 0.001 eV/Å, and then its cell if they moved, and any fall of over 0.5 meV per formula unit was kept. The cations are in one fixed quasi-random arrangement. Coordinations are Hoppe's effective ones, with their weighted bond lengths. PET-MAD tried each compensating vacancy or guest anion on each site in turn, separately in each stress-free phase. The search for the tetragonal phase leans against forms in which Hf and Zr lose their eighth bond, and of two searches for a sevenfold phase, one that keeps it whole is preferred to one that half collapses. Two cells' levels are lined up by the mean electrostatic potential at their O atoms. There is no vibrational, surface or interface energy.", "known_errors": ["The checks against measurements give mean differences, for r²SCAN+rVV10 unless another method is named. Our marks were set beforehand. A value's is in brackets, and changes between compositions or stresses have to be within 50% of their size, with 80% going the right way.", "The polar phase's lattice constants, against measured ones of HfO2 with Ce, Y or Zr and of ZrO2: 0.6% off on 16 values (mark 1%). This met our marks.", "The HSE06 gap, against a film of Hf0.5Zr0.5O2: 6% too high on 1 value (mark 10%). This met our marks.", "The tetragonal phase's energy over the monoclinic's at 0 K, against the heats of that change in hot HfO2 and ZrO2: 28% too high on 2 values (mark 30%); the change is 98% off. This missed our marks.", "Whether the dopants with which one lab found a high remanent polarisation (Y, La, Sr, Ba, Nd, Sm and Er) favour polar over monoclinic HfO2, at 6.25%, more than those with a low one (Al, Ga, In, Mg, Co and Ni): 42 of 42 pairs go the right way. This met our marks. The order within either group wasn't tested.", "Which way HfO2's phases move with more Y, Sr, Ba, Mg or Ce, against experiment: 5 of 6 go the right way. This met our marks. The wrong one is Mg's.", "Other dopants weren't checked, nor the effects of vacancies or strain.", "VASP's r²SCAN+rVV10 differs by 6% on 23 energies (of 36 meV per formula unit on average).", "In undoped crystals, on 33 energies (of 47 meV per formula unit on average), the differences from the RPA are 6% for r²SCAN+rVV10, 33% for r²SCAN, 13% for PBEsol, 35% for LDA and 50% for HSE06.", "A doped cell's stress-free phases are searched twice, the second time harder. So a lower form may remain.", "Another quasi-random arrangement of the dopants changed 84 energies between phases by 24% on average, and 28 meV per formula unit at most."], "energy_over_the_polar_phase_meV_per_formula_unit": {"monoclinic (P2₁/c)": {"r²SCAN+rVV10": -15.9, "r²SCAN": -32.6, "PBEsol": -32.8, "LDA": -19.5, "HSE06": -44.6, "methods_agree_on_the_sign": "yes"}, "antipolar orthorhombic (Pbca)": {"r²SCAN+rVV10": -4.1, "r²SCAN": 3.6, "PBEsol": -0.2, "LDA": -6.2, "HSE06": 10.9, "methods_agree_on_the_sign": "no"}, "tetragonal (P4₂/nmc)": {"r²SCAN+rVV10": -23.1, "r²SCAN": -16.7, "PBEsol": -23.0, "LDA": -37.6, "HSE06": -16.8, "methods_agree_on_the_sign": "yes"}}, "lowest_of_these": {"r²SCAN+rVV10": "tetragonal", "r²SCAN": "monoclinic", "PBEsol": "monoclinic", "LDA": "tetragonal", "HSE06": "monoclinic"}, "r²SCAN+rVV10_over_the_polar_phase_in_two_other_quasi_random_arrangements_searched_once_meV_per_formula_unit": [{"monoclinic": 4.1, "antipolar": -4.4, "tetragonal": -24.6}, {"monoclinic": -12.4, "antipolar": 4.6, "tetragonal": -30.8}], "changes": {"from": "Hf0.5Zr0.5O2, stress-free", "the monoclinic (P2₁/c) phase's energy over the polar phase's, in meV per formula unit": {"r²SCAN+rVV10": 23.0, "r²SCAN": 23.1, "PBEsol": 23.6, "LDA": 24.7, "HSE06": 21.0, "methods_agree_on_the_sign": "yes"}, "the antipolar orthorhombic (Pbca) phase's energy over the polar phase's, in meV per formula unit": {"r²SCAN+rVV10": 12.7, "r²SCAN": 16.6, "PBEsol": 13.8, "LDA": 9.7, "HSE06": 21.4, "methods_agree_on_the_sign": "yes"}, "the tetragonal (P4₂/nmc) phase's energy over the polar phase's, in meV per formula unit": {"r²SCAN+rVV10": -77.0, "r²SCAN": -73.1, "PBEsol": -73.5, "LDA": -76.8, "HSE06": -71.0, "methods_agree_on_the_sign": "yes"}, "the polar phase's gap, in eV": {"r²SCAN+rVV10": -0.27, "r²SCAN": -0.25, "PBEsol": -0.22, "LDA": -0.25, "HSE06": -0.28, "methods_agree_on_the_sign": "yes"}, "the polar phase's last filled and first empty levels, in eV": {"HSE06": [0.08, -0.2]}}, "phases": {"polar orthorhombic (Pca2₁)": {"search": "PET-MAD relaxed 123 starts, of which 119 kept this phase, and r²SCAN+rVV10 refined 12.", "r²SCAN+rVV10": {"a_b_c_A": [5.273, 5.074, 5.131], "volume_per_cation_site_A3": 34.32, "by_element": {"La": {"coordination": 6.9, "bond_A": 2.395, "bader_charge_e": 2.15}, "Hf": {"coordination": 6.5, "bond_A": 2.126, "bader_charge_e": 2.73}, "Zr": {"coordination": 6.6, "bond_A": 2.144, "bader_charge_e": 2.69}, "Si": {"coordination": 4.0, "bond_A": 1.66, "bader_charge_e": 3.28}, "O": {"coordination": 3.1, "bond_A": 2.109, "bader_charge_e": -1.37}}, "mean_anion_shifts_from_fluorite_A": {"tetragonal_along_a": 0.329, "polar_along_c": 0.236, "antipolar_along_c": 0.273}, "rms_shift_from_the_pure_phase_A": 0.21}, "r²SCAN": {"a_b_c_A": [5.29, 5.087, 5.146]}, "PBEsol": {"a_b_c_A": [5.263, 5.068, 5.123]}, "LDA": {"a_b_c_A": [5.214, 5.03, 5.081]}, "gap_eV": {"r²SCAN+rVV10": 4.31, "r²SCAN": 4.33, "PBEsol": 3.81, "LDA": 3.8, "HSE06": 5.44}, "lowest_sites_found": [{"what": "anion vacancy", "bonded_sites": ["Hf", "Si", "Zr"], "nearest_dopant_A": 2.0}]}, "monoclinic (P2₁/c)": {"search": "PET-MAD relaxed 91 starts, of which 91 kept this phase, and r²SCAN+rVV10 refined 9.", "r²SCAN+rVV10": {"a_b_c_A": [5.355, 5.172, 5.184], "angles_deg": [90.0, 90.0, 98.7], "volume_per_cation_site_A3": 35.48, "by_element": {"La": {"coordination": 6.4, "bond_A": 2.369, "bader_charge_e": 2.15}, "Hf": {"coordination": 6.4, "bond_A": 2.116, "bader_charge_e": 2.72}, "Zr": {"coordination": 6.5, "bond_A": 2.137, "bader_charge_e": 2.68}, "Si": {"coordination": 4.0, "bond_A": 1.673, "bader_charge_e": 3.29}, "O": {"coordination": 3.1, "bond_A": 2.105, "bader_charge_e": -1.36}}}, "r²SCAN": {"a_b_c_A": [5.374, 5.192, 5.206], "angles_deg": [90.0, 90.0, 99.1]}, "PBEsol": {"a_b_c_A": [5.327, 5.167, 5.214], "angles_deg": [90.0, 90.0, 99.4]}, "LDA": {"a_b_c_A": [5.255, 5.118, 5.18], "angles_deg": [90.0, 90.0, 99.2]}, "gap_eV": {"r²SCAN+rVV10": 4.41, "r²SCAN": 4.45, "PBEsol": 3.83, "LDA": 3.78, "HSE06": 5.52}, "last_filled_and_first_empty_levels'_shifts_from_the_polar_phase_eV": {"HSE06": [-0.07, 0.02]}, "lowest_sites_found": [{"what": "anion vacancy", "bonded_sites": ["Hf", "Si", "Zr"], "nearest_dopant_A": 2.1}]}, "antipolar orthorhombic (Pbca)": {"search": "PET-MAD relaxed 91 starts, of which 91 kept this phase, and r²SCAN+rVV10 refined 11.", "r²SCAN+rVV10": {"a_b_c_A": [5.246, 5.04, 5.111], "volume_per_cation_site_A3": 33.78, "by_element": {"La": {"coordination": 6.6, "bond_A": 2.405, "bader_charge_e": 2.14}, "Hf": {"coordination": 6.6, "bond_A": 2.126, "bader_charge_e": 2.72}, "Zr": {"coordination": 6.7, "bond_A": 2.149, "bader_charge_e": 2.69}, "Si": {"coordination": 4.0, "bond_A": 1.682, "bader_charge_e": 3.28}, "O": {"coordination": 3.2, "bond_A": 2.111, "bader_charge_e": -1.36}}}, "r²SCAN": {"a_b_c_A": [5.256, 5.056, 5.126]}, "PBEsol": {"a_b_c_A": [5.237, 5.034, 5.103]}, "LDA": {"a_b_c_A": [5.196, 4.992, 5.06]}, "gap_eV": {"r²SCAN+rVV10": 4.21, "r²SCAN": 4.23, "PBEsol": 3.72, "LDA": 3.71, "HSE06": 5.31}, "last_filled_and_first_empty_levels'_shifts_from_the_polar_phase_eV": {"HSE06": [-0.09, -0.22]}, "lowest_sites_found": [{"what": "anion vacancy", "bonded_sites": ["Hf", "Hf", "La"], "nearest_dopant_A": 2.0}]}, "tetragonal (P4₂/nmc)": {"search": "PET-MAD relaxed 91 starts, of which 89 kept this phase, and r²SCAN+rVV10 refined 14.", "r²SCAN+rVV10": {"a_b_c_A": [5.108, 5.183, 5.104], "volume_per_cation_site_A3": 33.78, "by_element": {"La": {"coordination": 7.8, "bond_A": 2.429, "bader_charge_e": 2.16}, "Hf": {"coordination": 6.7, "bond_A": 2.14, "bader_charge_e": 2.73}, "Zr": {"coordination": 6.5, "bond_A": 2.143, "bader_charge_e": 2.69}, "Si": {"coordination": 4.0, "bond_A": 1.668, "bader_charge_e": 3.31}, "O": {"coordination": 3.2, "bond_A": 2.119, "bader_charge_e": -1.37}}, "rms_shift_from_the_pure_phase_A": 0.25, "share_of_Hf_and_Zr_with_eight_bonds_of_those_that_vacancies_allow": 0.79}, "r²SCAN": {"a_b_c_A": [5.119, 5.206, 5.12]}, "PBEsol": {"a_b_c_A": [5.101, 5.168, 5.096]}, "LDA": {"a_b_c_A": [5.061, 5.113, 5.056]}, "gap_eV": {"r²SCAN+rVV10": 4.59, "r²SCAN": 4.57, "PBEsol": 4.08, "LDA": 4.11, "HSE06": 5.77}, "last_filled_and_first_empty_levels'_shifts_from_the_polar_phase_eV": {"HSE06": [-0.14, 0.19]}, "lowest_sites_found": [{"what": "anion vacancy", "bonded_sites": ["Hf", "Hf", "Hf", "Hf"], "nearest_dopant_A": 4.3}]}, "non-polar orthorhombic (Pbcn)": {"search": "PET-MAD relaxed 187 starts, of which 70 kept this phase, and r²SCAN+rVV10 refined 6.", "not_found": "In r²SCAN+rVV10 it relaxed to a structure nearer to the tetragonal phase. It ended 0.31 Å rms from the pure tetragonal phase, with 1 atom over 0.7 Å from its sites, and 19% of the way to the polar phase. That end lies at -12.7 meV per formula unit from the polar phase."}}, "r²SCAN+rVV10_structure_of_the_polar_phase": {"cell_A": [[10.546, 0.0, 0.0], [0.0, 10.148, 0.0], [0.0, 0.0, 10.261]], "fractional_positions": {"La": "0.0110 0.9986 0.0038; 0.5003 0.4929 0.4936", "Hf": "0.0176 0.0087 0.4964; 0.9849 0.2424 0.7498; 0.0006 0.5051 0.5154; 0.9814 0.7445 0.2489; 0.2703 0.2322 0.4985; 0.2636 0.7488 0.5009; 0.5050 0.2338 0.2499; 0.4873 0.2387 0.7535; 0.5168 0.5113 0.9939; 0.4855 0.7432 0.2398; 0.7350 0.0111 0.7485; 0.7741 0.2511 0.0020; 0.7715 0.2375 0.4990; 0.7664 0.7369 0.9922", "Zr": "0.9926 0.2483 0.2520; 0.0220 0.5221 0.9956; 0.9819 0.7454 0.7414; 0.2389 0.0139 0.2511; 0.2358 0.0089 0.7450; 0.2616 0.2415 0.9844; 0.2353 0.5125 0.7425; 0.2695 0.7380 0.9986; 0.5187 0.0075 0.9977; 0.5170 0.9987 0.4982; 0.4857 0.7430 0.7464; 0.7420 0.0095 0.2464; 0.7342 0.5128 0.2449; 0.7338 0.5086 0.7495; 0.7596 0.7417 0.4974", "Si": "0.2001 0.5112 0.3227", "O": "0.1453 0.1625 0.1309; 0.1244 0.1517 0.3780; 0.1330 0.1474 0.6221; 0.1268 0.1558 0.8652; 0.1301 0.4250 0.2082; 0.1825 0.4203 0.4559; 0.0663 0.4128 0.6864; 0.1878 0.4169 0.9321; 0.1174 0.6768 0.1123; 0.1002 0.6298 0.3726; 0.1284 0.6471 0.6171; 0.1184 0.6428 0.8648; 0.0711 0.9196 0.2158; 0.1878 0.9161 0.4379; 0.0668 0.9130 0.6749; 0.1960 0.9016 0.9121; 0.3889 0.1370 0.1236; 0.3764 0.0900 0.3770; 0.3875 0.1129 0.6210; 0.3684 0.1055 0.8717; 0.3922 0.3334 0.3727; 0.3294 0.3487 0.6622; 0.4297 0.3436 0.9265; 0.3991 0.6214 0.1091; 0.3283 0.6034 0.3479; 0.3710 0.6192 0.6246; 0.3698 0.6056 0.8673; 0.3250 0.8568 0.1674; 0.4347 0.8251 0.4249; 0.3241 0.8514 0.6654; 0.4406 0.8436 0.9210; 0.6451 0.1438 0.1232; 0.6209 0.1377 0.3757; 0.6376 0.1453 0.6232; 0.6141 0.1442 0.8756; 0.5625 0.4055 0.1692; 0.6848 0.3877 0.4058; 0.5765 0.4017 0.6956; 0.6875 0.4124 0.9332; 0.6383 0.6444 0.1195; 0.6163 0.6483 0.3629; 0.6339 0.6466 0.6270; 0.6194 0.6461 0.8728; 0.5720 0.9107 0.1762; 0.6842 0.9092 0.4232; 0.5692 0.9119 0.6766; 0.6869 0.9118 0.9266; 0.8820 0.1245 0.1358; 0.8745 0.1085 0.3753; 0.8875 0.1062 0.6235; 0.8569 0.1236 0.8666; 0.8413 0.3596 0.1717; 0.9385 0.3419 0.4262; 0.8266 0.3488 0.6645; 0.9433 0.3425 0.9318; 0.8840 0.6106 0.1239; 0.8598 0.6061 0.3758; 0.8776 0.6102 0.6258; 0.8694 0.5956 0.8744; 0.8286 0.8509 0.1618; 0.9330 0.8396 0.4304; 0.8154 0.8468 0.6721; 0.9231 0.8245 0.9101"}}, "run_times": ["one phase's search with PET-MAD, and its r²SCAN+rVV10 relaxations in our DFT code, 20 runs (95 atoms): 301 to 4,429 s each on 8 vCPUs (AMD EPYC, Intel Xeon).", "tighter r²SCAN+rVV10 relaxations of the phases in our DFT code, 12 runs (95 atoms): 54 to 552 s each on 8 vCPUs (AMD EPYC, Intel Xeon).", "r²SCAN+rVV10 single points in our DFT code, with a search for lower electronic states and Bader charges (95 atoms): 1,145 s on 16 vCPUs (Intel Xeon).", "the phases, bands and saddle relaxed again in r²SCAN, in our DFT code, with steps from PET-MAD (95 atoms): 2,609 s on 8 vCPUs (Intel Xeon).", "tighter r²SCAN relaxations of the phases in our DFT code (95 atoms): 392 s on 8 vCPUs (Intel Xeon).", "r²SCAN single points in our DFT code, with a search for lower electronic states (95 atoms): 537 s on 16 vCPUs (AMD EPYC).", "the phases, bands and saddle relaxed again in PBEsol, in our DFT code, with steps from PET-MAD (95 atoms): 2,299 s on 8 vCPUs (Intel Xeon).", "tighter PBEsol relaxations of the phases in our DFT code (95 atoms): 229 s on 8 vCPUs (AMD EPYC).", "PBEsol single points in our DFT code, with a search for lower electronic states (95 atoms): 97 s on 16 vCPUs (AMD EPYC).", "the phases, bands and saddle relaxed again in LDA, in our DFT code, with steps from PET-MAD (95 atoms): 6,353 s on 8 vCPUs (Intel Xeon).", "tighter LDA relaxations of the phases in our DFT code (95 atoms): 262 s on 8 vCPUs (Intel Xeon).", "LDA single points in our DFT code, with a search for lower electronic states (95 atoms): 495 s on 8 vCPUs (Intel Xeon).", "HSE06 single points in our DFT code, with a search for lower electronic states (95 atoms): 72 s on one H100.", "r²SCAN+rVV10 single points in our DFT code, with a search for lower electronic states, 2 runs (95 atoms): 185 s each on 16 vCPUs (Intel Xeon, Intel Xeon 6975P-C)."]}